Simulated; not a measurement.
{"material": "TiPdGe on 6H-SiC(0001)", "family": "contacts to silicon carbide", "design": {"semiconductor": "6H-SiC", "face": "(0001)", "contact": "TiPdGe"}, "name": "TiPdGe on 6H-SiC(0001)", "semiconductor": "6H-SiC", "semiconductor_face": "(0001)", "contact": "TiPdGe", "contact_structure": "relaxed from COD 8102974", "contact_space_group": "P-62m", "spin": "none, so any magnetic order is left out", "terminating_element": null, "segregated_element": null, "method": "Periodic cells of alternating semiconductor and contact, each with two interfaces and its own orientation of the contact, which takes the strain. The learned potential PET-MAD chose each cell's endings and arrangement. Our DFT code then relaxed all but the semiconductor's middle in r²SCAN (PAW, 480 eV). A barrier joins r²SCAN's Fermi level to the bulk's HSE06 band edges through the electrostatic potential in that middle, with spin–orbit coupling in the valence edge. It is the named face's, and the interface energy is the mean of that face's and the opposite one's. The interface energy is against the bulk semiconductor and the strained contact, whose strain energy is the learned potential's, at the chemical potentials given, which are in the middle of any range that is left free, and against the pure element for any added atoms. That with no reservoir has each cell at the potentials that favour it least, of those that the two crystals allow. A relaxation has settled once its forces are under 0.12 eV/Å and the next step promises under 0.03 eV, or once they are under 0.35 eV/Å and two steps have gained under 0.03 eV.", "check_against_measurements": {"summary": "This method failed its comparison with measurements on such contacts. Against 8 published barriers of cleanly laid or reacted contacts on bare 6H-SiC, it was 0.39 eV off (root mean square), and 0.18 eV too high on average. Seven more, on oxygen-covered 3C-SiC, were 0.71 eV too low. Over all 15, the difference between two contacts was 0.51 eV off, which is worse than the 0.41 eV of predicting none, and had the right sign in only 12 of 23 pairs that differ by 0.2 eV or more. Most compounds, and interface energies, are unchecked. The calculated gaps are 0.11 to 0.14 eV under the measured ones in Hara's thesis (Kyoto University). So these values are this method's, and aren't known to be a real contact's.", "properties": {}}, "notes": ["with one cell, the barrier is that of the arrangement found, and another search could give a different one", "on this polar face the barrier is rough, as the potential's slope in the semiconductor's middle is followed in a straight line to the face", "every interface is clean and at 0 K; the search lets the outer 3 to 4 Å of each crystal mix, which for a reactive metal can take up most or all of the contact, as that may be only 11 Å thick", "the search is short and can miss the lowest arrangement, and the barriers have no image lowering or band bending", "the k-mesh is shifted to leave out the zone's centre, so states at a band's very edge aren't sampled; a negative barrier means that the Fermi level lies in the band, and its size is rough", "VASP supplied the band edges' small steps from the k-mesh to the true extrema, and the spin–orbit shift", "the search could add or remove outer atoms, so the element that meets the contact needn't be the one that usually ends this face"], "electron_barrier_eV": 0.85, "hole_barrier_eV": 2.06, "hse06_band_gap_eV": 2.91, "interface_energy_J_per_m2": 1.26, "interface_energy_with_no_reservoir_J_per_m2": 2.83, "values_are": "means over the cells", "cells_without_a_result": 0, "barrier_standard_error_eV": 0.27, "barrier_standard_error_is": "from the 0.27 eV by which such a contact's cells usually scatter", "chemical_potentials_against_the_elements_eV": {"Si": -0.36, "C": -0.36, "Ti": -0.71, "Pd": -0.71, "Ge": -0.71}, "cells": [{"contact_face": "(0001)", "contact_strains_percent": [-6.7, -6.7], "area_angstrom2": 32.8, "formula": "C36Ge8Pd9Si36Ti13", "electron_barrier_eV": 0.85, "hole_barrier_eV": 2.06, "interface_energy_J_per_m2": 1.26, "rough_electron_barrier_at_the_opposite_face_eV": 0.21, "k_mesh": [6, 6, 1], "largest_force_eV_per_angstrom": 0.075, "relaxation_settled": true, "thickest_mixed_layer_angstrom": 0.0, "contact_atoms": 30, "contact_atoms_over_3.6_angstrom_from_the_semiconductors": 22, "structure_from_the_learned_potential": {"lattice_angstrom": [[6.153, 0.0, 0.0], [-3.077, 5.329, 0.0], [-3.04, -0.049, 36.538]], "species": ["Pd", "Pd", "Pd", "Ge", "Ge", "Ti", "Ti", "Ti", "Ti", "C", "C", "C", "C", "Si", "Si", "Si", "Si", "C", "C", "C", "C", "Si", "Si", "Si", "Si", "C", "C", "C", "C", "Si", "Si", "Si", "Si", "C", "C", "C", "C", "Si", "Si", "Si", "Si", "C", "C", "C", "C", "Si", "Si", "Si", "Si", "C", "C", "C", "C", "Si", "Si", "Si", "Si", "C", "C", "C", "C", "Si", "Si", "Si", "Si", "C", "C", "C", "C", "Si", "Si", "Si", "Si", "C", "C", "C", "C", "Si", "Si", "Si", "Si", "Pd", "Ti", "Ti", "Ti", "Ge", "Ge", "Pd", "Pd", "Ti", "Ti", "Ti", "Ge", "Ge", "Ge", "Pd", "Pd", "Pd", "Ti", "Ti", "Ti", "Ge"], "cartesian_positions_angstrom": [[2.308, 3.97, -14.1], [2.295, 1.342, -14.102], [0.023, 2.661, -14.099], [4.618, 0.88, -14.043], [-1.533, 4.436, -14.007], [0.068, 5.257, -11.962], [4.525, 2.635, -11.964], [0.024, 0.083, -11.96], [1.541, 2.658, -11.807], [1.543, 0.882, -10.402], [-0.006, 3.549, -10.403], [3.079, 3.558, -10.403], [4.615, 0.887, -10.392], [-1.537, 4.439, -9.747], [1.543, 4.449, -9.735], [3.083, 1.767, -9.734], [-0.01, 1.775, -9.734], [-1.539, 4.44, -7.871], [3.075, 1.777, -7.866], [1.537, 4.44, -7.867], [0.0, 1.775, -7.866], [-3.076, 5.327, -7.227], [3.074, -0.002, -7.227], [4.615, 2.665, -7.227], [1.537, 2.664, -7.226], [-0.001, -0.0, -5.348], [4.614, 2.664, -5.348], [3.076, -0.0, -5.348], [1.537, 2.664, -5.347], [1.538, 4.44, -4.712], [3.076, 1.776, -4.712], [-1.539, 4.44, -4.712], [-0.001, 1.776, -4.712], [1.538, 4.441, -2.831], [3.077, 1.776, -2.831], [-1.538, 4.441, -2.831], [0.0, 1.776, -2.831], [0.0, 3.553, -2.204], [1.538, 0.888, -2.204], [3.077, 3.553, -2.204], [4.615, 0.888, -2.204], [0.0, 3.553, -0.317], [1.538, 0.888, -0.317], [3.077, 3.553, -0.317], [4.615, 0.888, -0.317], [0.0, 0.0, 0.314], [4.615, 2.664, 0.314], [3.077, 0.0, 0.314], [1.538, 2.664, 0.314], [0.0, 0.0, 2.206], [4.615, 2.664, 2.206], [3.077, 0.0, 2.206], [1.538, 2.664, 2.206], [0.0, 3.553, 2.831], [1.538, 0.888, 2.831], [3.077, 3.553, 2.831], [4.615, 0.888, 2.831], [0.002, 3.552, 4.728], [1.539, 0.887, 4.714], [3.076, 3.554, 4.727], [4.615, 0.888, 4.728], [1.538, 4.441, 5.355], [3.07, 1.774, 5.342], [-1.537, 4.447, 5.343], [0.006, 1.771, 5.343], [3.066, 1.775, 7.235], [-1.534, 4.455, 7.236], [0.006, 1.768, 7.238], [1.54, 4.44, 7.264], [4.614, 2.668, 7.814], [1.533, 2.66, 7.878], [0.001, 5.337, 7.879], [-3.07, 5.326, 7.882], [4.61, 2.672, 9.654], [3.08, 0.022, 9.803], [1.517, 2.656, 9.804], [-3.067, 5.318, 9.812], [-0.051, 1.779, 10.383], [-1.51, 4.401, 10.394], [3.1, 1.82, 10.393], [1.533, 4.435, 10.394], [4.672, 2.537, 12.233], [-3.013, 5.234, 12.352], [3.104, 0.071, 12.376], [1.456, 2.666, 12.392], [1.334, 0.901, 14.388], [1.647, 4.672, 14.4], [-0.703, 3.944, 14.468], [3.101, 2.619, 14.472], [1.225, 2.675, 16.389], [3.242, 0.286, 16.4], [-2.852, 4.957, 16.406], [-1.342, 2.347, 16.27], [1.564, 4.375, 18.441], [1.592, 0.843, 18.445], [-0.749, 3.931, 18.339], [-0.724, 1.264, 18.472], [3.137, 2.619, 18.337], [1.147, 2.61, 20.447], [3.345, 0.314, 20.444], [-2.822, 4.886, 20.449], [-1.508, 2.628, 20.417]]}, "structure_relaxed_in_r2scan": {"lattice_angstrom": [[6.153, 0.0, 0.0], [-3.077, 5.329, 0.0], [-3.043, -0.044, 36.463]], "species": ["Pd", "Pd", "Pd", "Ge", "Ge", "Ti", "Ti", "Ti", "Ti", "C", "C", "C", "C", "Si", "Si", "Si", "Si", "C", "C", "C", "C", "Si", "Si", "Si", "Si", "C", "C", "C", "C", "Si", "Si", "Si", "Si", "C", "C", "C", "C", "Si", "Si", "Si", "Si", "C", "C", "C", "C", "Si", "Si", "Si", "Si", "C", "C", "C", "C", "Si", "Si", "Si", "Si", "C", "C", "C", "C", "Si", "Si", "Si", "Si", "C", "C", "C", "C", "Si", "Si", "Si", "Si", "C", "C", "C", "C", "Si", "Si", "Si", "Si", "Pd", "Ti", "Ti", "Ti", "Ge", "Ge", "Pd", "Pd", "Ti", "Ti", "Ti", "Ge", "Ge", "Ge", "Pd", "Pd", "Pd", "Ti", "Ti", "Ti", "Ge"], "cartesian_positions_angstrom": [[2.304, 3.983, -14.033], [2.293, 1.345, -14.041], [0.012, 2.668, -14.032], [4.613, 0.889, -14.028], [-1.541, 4.442, -13.96], [0.066, 5.279, -11.897], [4.538, 2.632, -11.898], [0.009, 0.08, -11.896], [1.537, 2.665, -11.782], [1.541, 0.877, -10.388], [-0.011, 3.556, -10.387], [3.085, 3.56, -10.387], [4.615, 0.888, -10.392], [-1.538, 4.441, -9.743], [1.541, 4.45, -9.753], [3.084, 1.769, -9.753], [-0.01, 1.774, -9.753], [-1.538, 4.44, -7.864], [3.078, 1.776, -7.873], [1.539, 4.441, -7.873], [-0.0, 1.776, -7.873], [-3.076, 5.328, -7.236], [3.076, -0.001, -7.236], [4.615, 2.665, -7.236], [1.539, 2.664, -7.24], [-0.0, 0.0, -5.347], [4.615, 2.664, -5.347], [3.077, 0.0, -5.347], [1.538, 2.664, -5.349], [1.538, 4.441, -4.716], [3.077, 1.776, -4.715], [-1.538, 4.441, -4.716], [0.0, 1.776, -4.716], [1.538, 4.441, -2.831], [3.077, 1.776, -2.831], [-1.538, 4.441, -2.831], [0.0, 1.776, -2.831], [0.0, 3.553, -2.204], [1.538, 0.888, -2.204], [3.077, 3.553, -2.204], [4.615, 0.888, -2.204], [0.0, 3.553, -0.317], [1.538, 0.888, -0.317], [3.077, 3.553, -0.317], [4.615, 0.888, -0.317], [0.0, 0.0, 0.314], [4.615, 2.664, 0.314], [3.077, 0.0, 0.314], [1.538, 2.664, 0.314], [0.0, 0.0, 2.206], [4.615, 2.664, 2.206], [3.077, 0.0, 2.206], [1.538, 2.664, 2.206], [0.0, 3.553, 2.831], [1.538, 0.888, 2.831], [3.077, 3.553, 2.831], [4.615, 0.888, 2.831], [0.002, 3.551, 4.723], [1.539, 0.888, 4.706], [3.077, 3.553, 4.722], [4.615, 0.887, 4.722], [1.539, 4.44, 5.357], [3.07, 1.772, 5.343], [-1.536, 4.448, 5.342], [0.007, 1.77, 5.344], [3.064, 1.772, 7.228], [-1.534, 4.453, 7.227], [0.01, 1.765, 7.23], [1.539, 4.44, 7.259], [4.615, 2.664, 7.803], [1.534, 2.66, 7.886], [0.0, 5.335, 7.888], [-3.069, 5.322, 7.89], [4.613, 2.668, 9.632], [3.084, 0.018, 9.802], [1.521, 2.658, 9.801], [-3.063, 5.311, 9.807], [-0.056, 1.779, 10.402], [-1.506, 4.381, 10.418], [3.112, 1.823, 10.417], [1.535, 4.436, 10.402], [4.686, 2.535, 12.241], [-2.997, 5.248, 12.373], [3.065, 0.076, 12.385], [1.479, 2.664, 12.395], [1.295, 0.914, 14.384], [1.643, 4.678, 14.39], [-0.716, 3.955, 14.516], [3.083, 2.603, 14.513], [1.186, 2.692, 16.369], [3.233, 0.329, 16.37], [-2.828, 4.912, 16.368], [-1.336, 2.322, 16.292], [1.572, 4.389, 18.408], [1.582, 0.839, 18.414], [-0.74, 3.935, 18.332], [-0.723, 1.27, 18.514], [3.126, 2.617, 18.33], [1.131, 2.621, 20.4], [3.344, 0.332, 20.401], [-2.824, 4.88, 20.427], [-1.522, 2.652, 20.404]]}}], "notes_on_the_results": {"notes": ["the search could add or remove atoms at the chemical potentials given, as if from a reservoir, and the interface energy includes what that gained; had the two crystals been their only source, with pure elements left over, the same cells would give 2.83 J/m², or less if those elements reacted in turn"]}, "run_times": ["structure search with the learned potential PET-MAD, 2 runs (102 to 206 atoms): 407 to 830 s each on 16 vCPUs (AMD EPYC).", "r²SCAN relaxation in our DFT code (102 atoms): 327 s on 16 vCPUs (Intel Xeon).", "r²SCAN single point in our DFT code (102 atoms): 449 s on 16 vCPUs (Intel Xeon)."]}